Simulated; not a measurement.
{"formula": "ZnAl10O16", "space_group": "R3m", "property": "phonon spectrum", "method": {"name": "harmonic phonons by finite displacements in r²SCAN", "program": "The DFT code for the forces and phonopy 4.13 for the interpolation, with our own scripts for the force constants and sums", "known_error": "In our tests of r²SCAN on insulators without moments, the highest optical frequency at Γ, without any longitudinal shift, was typically 1.3% from the measured one (91 crystals) and the entropy at 298 K 1.2% (62), with nine in ten within about 6 and 4%, but one soft polar mode was 30% too low."}, "notes": ["The force constants are from frozen waves at 4 distinct wavevectors, on a superlattice that is at least 11 Å across.", "The LO–TO splitting is from Born charges and ε∞ found by perturbation theory with r²SCAN.", "The optical frequencies at Γ are without the shift of the longitudinal modes.", "The sums over the modes are given whether or not the crystal survives to each temperature, and leave out anharmonicity and thermal expansion.", "But for a few atoms, the crystal's cell is nearly 2 copies of a smaller one.", "The smaller cell's bands and phonon branches are folded into this one's zone, so a gap may be direct, or a state or mode lie at Γ, only by that folding.", "An instability between the calculated wavevectors could be missed, as could a weak one to a uniform strain.", "The Debye temperature is that of a Debye spectrum with the same mean frequency, and can lie far from the usual one, which rests on the sound waves.", "The dispersion's lines are in the reciprocal axes of the conventional cell, and run from Γ up to the wave that doubles the primitive cell. A point with * is interpolated, which is least sure for the lowest branches, and can make a real mode imaginary. At ζ = 0 the longitudinal modes have their shift for that direction.", "Wavevectors q are in the reciprocal axes of the conventional cell.", "The remaining notes are on the crystal's structure and ground state.", "The gap in r²SCAN is typically 20 to 30% too narrow, by our tests."], "structure": {"cell": {"a": 5.656, "c": 27.116}, "sites": [["Zn", "3a", 0, 0, 0.0002], ["Al", "3a", 0, 0, 0.1185], ["Al", "3a", 0, 0, 0.3118], ["Al", "3a", 0, 0, 0.5001], ["Al", "3a", 0, 0, 0.6213], ["Al", "9b", 0.1615, 0.8385, 0.8895], ["Al", "9b", 0.1686, 0.8314, 0.3968], ["O", "3a", 0, 0, 0.1874], ["O", "3a", 0, 0, 0.4344], ["O", "3a", 0, 0, 0.6878], ["O", "3a", 0, 0, 0.9273], ["O", "9b", 0.1542, 0.8458, 0.2676], ["O", "9b", 0.165, 0.835, 0.7629], ["O", "9b", 0.166, 0.834, 0.5237], ["O", "9b", 0.1875, 0.8125, 0.0217]], "relaxed_in": "r²SCAN", "starting_structure": "a calculated one from the Materials Project"}, "values": {"has_imaginary_modes": false, "highest_frequency_cm-1": 927, "optical_frequencies_at_gamma_cm-1": [138, 138, 187, 197, 197, 232, 244, 244, 259, 259, 271, 284, 293, 293, 305, 305, 325, 325, 341, 342, 342, 345, 359, 369, 369, 393, 393, 396, 396, 427, 427, 433, 441, 441, 462, 462, 476, 476, 490, 490, 521, 528, 528, 534, 553, 553, 554, 559, 559, 568, 582, 584, 584, 596, 617, 617, 619, 622, 622, 644, 644, 651, 666, 669, 669, 677, 683, 683, 743, 773, 779, 779, 781, 815, 815, 818, 874, 891], "highest_longitudinal_frequency_at_gamma_cm-1": 927, "frequencies_at_zone_boundary_cm-1": {"q = (0, 0, 3/2)": [75, 75, 99, 99, 152, 191, 200, 200, 218, 232, 253, 253, 271, 272, 272, 289, 289, 306, 306, 318, 318, 342, 345, 349, 349, 364, 371, 371, 393, 394, 394, 405, 405, 443, 443, 445, 456, 460, 460, 486, 486, 487, 487, 522, 528, 528, 534, 554, 554, 554, 568, 569, 569, 597, 597, 598, 603, 603, 609, 615, 615, 632, 643, 644, 644, 661, 661, 687, 691, 691, 744, 761, 779, 779, 786, 808, 815, 815, 840, 887, 926], "q = (0, 1/2, 1)": [140, 150, 174, 185, 190, 203, 220, 228, 231, 242, 249, 263, 271, 285, 300, 306, 328, 329, 337, 338, 345, 353, 353, 366, 372, 372, 383, 385, 398, 408, 413, 423, 427, 438, 440, 446, 456, 459, 464, 466, 486, 488, 493, 503, 513, 518, 524, 527, 539, 543, 548, 554, 567, 573, 579, 585, 590, 600, 600, 613, 632, 636, 642, 644, 652, 656, 672, 682, 687, 698, 707, 753, 774, 779, 794, 815, 816, 844, 862, 884, 901], "q = (1/2, 0, 1/2)": [147, 154, 170, 193, 203, 207, 211, 214, 238, 253, 260, 267, 276, 294, 296, 302, 312, 324, 325, 336, 339, 345, 356, 364, 364, 380, 387, 389, 402, 407, 412, 421, 432, 436, 446, 450, 453, 459, 463, 472, 486, 490, 492, 497, 514, 519, 522, 530, 534, 543, 551, 558, 562, 563, 579, 587, 593, 606, 606, 619, 624, 624, 641, 651, 657, 668, 668, 675, 679, 693, 727, 734, 779, 781, 806, 815, 826, 830, 853, 884, 904]}, "dispersion_cm-1": {"(ζ, 0, 0)": {"ζ = 0": [0, 0, 0, 138, 138, 187, 197, 197, 232, 244, 247, 259, 259, 271, 284, 293, 293, 305, 309, 325, 325, 341, 342, 343, 345, 359, 369, 369, 393, 393, 396, 399, 427, 429, 433, 441, 441, 462, 467, 476, 476, 490, 521, 521, 529, 534, 544, 553, 554, 559, 559, 568, 582, 582, 584, 588, 596, 617, 619, 619, 622, 635, 644, 651, 666, 669, 669, 677, 679, 683, 736, 743, 773, 779, 781, 800, 815, 818, 874, 891, 922], "ζ = 3/4*": [116, 120, 139, 156, 184, 201, 203, 218, 242, 242, 259, 260, 265, 272, 275, 283, 296, 310, 320, 323, 333, 336, 346, 348, 361, 374, 376, 384, 389, 408, 408, 421, 424, 426, 439, 444, 456, 466, 468, 477, 488, 493, 494, 515, 526, 529, 541, 545, 551, 553, 562, 566, 569, 570, 578, 581, 595, 598, 602, 618, 618, 624, 643, 644, 656, 660, 672, 684, 692, 692, 734, 740, 778, 780, 797, 806, 815, 826, 865, 888, 906], "ζ = 3/2": [140, 150, 174, 185, 190, 203, 220, 228, 231, 242, 249, 263, 271, 285, 300, 306, 328, 329, 337, 338, 345, 353, 353, 366, 372, 372, 383, 385, 398, 408, 413, 423, 427, 438, 440, 446, 456, 459, 464, 466, 486, 488, 493, 503, 513, 518, 524, 527, 539, 543, 548, 554, 567, 573, 579, 585, 590, 600, 600, 613, 632, 636, 642, 644, 652, 656, 672, 682, 687, 698, 707, 753, 774, 779, 794, 815, 816, 844, 862, 884, 901]}, "(ζ, ζ, 0)": {"ζ = 0": [0, 0, 0, 138, 138, 187, 197, 197, 232, 244, 247, 259, 259, 271, 284, 293, 293, 305, 309, 325, 325, 341, 342, 343, 345, 359, 369, 369, 393, 393, 396, 399, 427, 429, 433, 441, 441, 462, 467, 476, 476, 490, 521, 521, 529, 534, 544, 553, 554, 559, 559, 568, 582, 582, 584, 588, 596, 617, 619, 619, 622, 635, 644, 651, 666, 669, 669, 677, 679, 683, 736, 743, 773, 779, 781, 800, 815, 818, 874, 891, 922], "ζ = 1/3*": [144, 164, 173, 201, 205, 226, 233, 239, 242, 250, 259, 271, 272, 286, 296, 303, 310, 320, 328, 332, 342, 353, 359, 365, 369, 378, 386, 390, 395, 403, 416, 419, 437, 440, 443, 452, 453, 456, 467, 479, 483, 487, 489, 505, 508, 517, 520, 524, 537, 541, 550, 557, 562, 568, 572, 582, 588, 599, 607, 609, 622, 631, 643, 653, 656, 659, 663, 680, 685, 699, 727, 752, 764, 781, 791, 815, 828, 849, 860, 874, 898], "ζ = 1/2": [140, 150, 174, 185, 190, 203, 220, 228, 231, 242, 249, 263, 271, 285, 300, 306, 328, 329, 337, 338, 345, 353, 353, 366, 372, 372, 383, 385, 398, 408, 413, 423, 427, 438, 440, 446, 456, 459, 464, 466, 486, 488, 493, 503, 513, 518, 524, 527, 539, 543, 548, 554, 567, 573, 579, 585, 590, 600, 600, 613, 632, 636, 642, 644, 652, 656, 672, 682, 687, 698, 707, 753, 774, 779, 794, 815, 816, 844, 862, 884, 901]}, "(0, 0, ζ)": {"ζ = 0": [0, 0, 0, 138, 138, 193, 197, 197, 232, 244, 244, 259, 259, 271, 286, 293, 293, 305, 305, 325, 325, 342, 342, 345, 346, 359, 369, 369, 393, 396, 396, 407, 427, 427, 441, 441, 461, 462, 462, 476, 476, 490, 490, 522, 529, 529, 553, 553, 554, 559, 559, 560, 568, 584, 584, 594, 610, 617, 617, 622, 622, 624, 644, 644, 662, 669, 669, 669, 683, 683, 743, 768, 778, 779, 779, 811, 815, 815, 842, 884, 927], "ζ = 3/4*": [43, 43, 90, 123, 123, 193, 199, 199, 232, 250, 250, 260, 262, 262, 271, 293, 293, 305, 305, 322, 322, 342, 345, 346, 346, 361, 369, 369, 393, 395, 395, 415, 415, 429, 445, 445, 458, 459, 459, 482, 482, 489, 489, 522, 528, 528, 546, 553, 553, 554, 565, 565, 568, 588, 588, 600, 608, 613, 613, 618, 618, 624, 645, 645, 653, 664, 664, 680, 688, 688, 743, 764, 779, 779, 782, 810, 815, 815, 841, 885, 927], "ζ = 3/2": [75, 75, 99, 99, 152, 191, 200, 200, 218, 232, 253, 253, 271, 272, 272, 289, 289, 306, 306, 318, 318, 342, 345, 349, 349, 364, 371, 371, 393, 394, 394, 405, 405, 443, 443, 445, 456, 460, 460, 486, 486, 487, 487, 522, 528, 528, 534, 554, 554, 554, 568, 569, 569, 597, 597, 598, 603, 603, 609, 615, 615, 632, 643, 644, 644, 661, 661, 687, 691, 691, 744, 761, 779, 779, 786, 808, 815, 815, 840, 887, 926]}}, "density_of_states": {"bin_width_cm-1": 50, "percent_of_modes": [0, 0, 2, 4, 6, 7, 8, 8, 9, 8, 8, 10, 8, 8, 2, 4, 4, 3, 1]}, "mean_frequency_cm-1": 487, "mean_frequency_by_element_cm-1": {"Zn": 211, "Al": 444, "O": 532}, "debye_temperature_of_the_mean_frequency_K": 935, "widest_gap_cm-1": 0, "zero_point_energy_meV_per_atom": 90.7, "vibrational_free_energy_meV_per_atom": {"50 K": 91, "100 K": 90, "200 K": 87, "298 K": 78, "600 K": 19, "1000 K": -110}, "vibrational_entropy_J_per_K_mol_atoms": {"50 K": 0.2, "100 K": 1.3, "200 K": 6.0, "298 K": 11.4, "600 K": 25.0, "1000 K": 36.7}, "isochoric_heat_capacity_J_per_K_mol_atoms": {"50 K": 0.6, "100 K": 3.4, "200 K": 10.8, "298 K": 16.0, "600 K": 22.0, "1000 K": 23.8}, "isochoric_specific_heat_at_298_K_J_per_g_K": 0.731, "mean_on_site_force_constant_N_per_m": {"Zn": 215, "Al": 367, "O": 299}, "rms_displacement_along_one_axis_at_298_K_Å": {"Zn": 0.063, "Al": 0.057, "O": 0.062}, "rms_displacement_along_one_axis_at_0_K_Å": {"Zn": 0.038, "Al": 0.042, "O": 0.049}, "rms_displacement_by_axis_at_298_K_Å": {"Zn": {"c": 0.067, "perpendicular to c": 0.061}, "Al": {"c": 0.06, "perpendicular to c": 0.055}, "O": {"c": 0.063, "perpendicular to c": 0.061}}}, "ground_state": {"method": "r²SCAN", "program": "dft", "energy_above_hull_meV_per_atom": 29, "magnetic_order": "none"}, "notes_on_the_results": {"notes": ["The zone's boundary is listed only where a wave doubles the cell. The softest mode there has 42% of its kinetic energy on Al, 40% on O and 18% on Zn, and moves the atoms mostly perpendicular to c.", "The spectrum has no gap wider than 6 cm⁻¹."]}, "run_times": {"this_property": ["r²SCAN single point, 43 runs (27 atoms, 32 k-points): 13 to 27 s each on 4 vCPUs (AMD EPYC), summing to 14 min.", "r²SCAN single point, 117 runs (54 atoms, 16 k-points): 7 to 23 s each on 16 vCPUs, summing to 27 min.", "r²SCAN DFPT permittivity and Born charges with their ground state (27 atoms, 32 k-points, further k-points of its own for the field's response): 16 s on 16 vCPUs (AMD EPYC).", "phonopy, phonon spectrum and thermal properties from given force constants (27 atoms): 31 s on 4 vCPUs (Intel Xeon).", "phonopy, phonon density of states from given force constants (27 atoms): 11 s on 4 vCPUs (Intel Xeon).", "phonopy, phonon dispersion from given force constants (27 atoms): 2 s on 4 vCPUs (Intel Xeon).", "Together these used 8.2 vCPU-hours."]}}